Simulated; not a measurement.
{"formula": "BaAu2GeTe4", "space_group": "I222", "property": "surface energy and work function", "of": {"face": "(0 1 0)", "termination": "2 Te, with BaAu2Ge at 1.53 Å beneath it as cut"}, "method": {"name": "r²SCAN+rVV10 on a slab", "program": "dft", "known_error": "In our r²SCAN tests, work functions were 0.2 eV too low on average and up to 0.7 (37 faces of 16 crystals), and five elements' mean surface energies within 21% of measurement; compounds' are untested."}, "notes": ["The surface stress is rough: in our test on one face of a metal, it went from 0.8 to 1.9 N/m with the mesh and the thickness.", "The cut breaks 6.3 Ba–Te (3.68 Å) bonds per nm², besides 6.3 Au–Te (3.33 Å) contacts, for the two new faces together.", "The slab is bare and stoichiometric. A learned potential (PET-OMat) chose its cut and starting positions, from which r²SCAN+rVV10 relaxed it. A reconstruction may have been missed, and no other thickness was tried.", "The values leave out spin–orbit coupling."], "caution": "Some of these results are doubtful; see the notes after them.", "structure": {"cell": {"a": 7.24, "b": 8.276, "c": 8.766}, "sites": [["Ba", "2a", 0, 0, 0], ["Au", "4j", 0, 0.5, 0.167], ["Ge", "2c", 0, 0, 0.5], ["Te", "8k", 0.2067, 0.1847, 0.6704]], "relaxed_in": "r²SCAN+rVV10", "starting_structure": "a calculated one from the Alexandria database", "slab": {"atoms": 24, "thickness_A": 12.4, "surface_cell": {"a": 7.24, "b": 8.77, "gamma": 90.0}}}, "values": {"surface_energy_J_per_m2": 0.29, "work_function_eV": null, "tensile_surface_stress_averaged_over_directions_N_per_m": 0.6, "outer_atoms_move_out_from_slab_middle_A": {"Te": 0.11}}, "ground_state": {"method": "r²SCAN+rVV10", "program": "dft", "energy_above_hull_meV_per_atom": 44, "magnetic_order": "none"}, "notes_on_the_results": {"notes": ["The crystal has next to no gap, but the slab has one of 0.74 eV, and its Fermi level is taken at the middle of that. So its levels are unreliable, and aren't given as values.", "The atoms of so soft a crystal can stay where the learned potential left them, with forces under the limit, so the outer atoms' moves are unsure.", "The remaining notes are on the crystal's structure and ground state.", "The ground state's bands, in r²SCAN+rVV10, touch or overlap only slightly, and that functional can close a real gap."]}, "run_times": {"this_property": ["The learned potential PET-OMat, first guess at the structure, which DFT may not use (8 atoms): 9 s on 4 vCPUs (AMD EPYC).", "The learned potential PET-OMat, screening and relaxations of candidate slabs, 3 runs (at most 112 atoms): from 35 s (1 face) to 5.0 min (12 faces) on 16 vCPUs, summing to 6.7 min.", "r²SCAN+rVV10 relaxation in a fixed cell, 4 runs (cell with vacuum): from 30 s (24 atoms, 25 k-points, 4 steps) to 3.6 min (24 atoms, 36 k-points, 7 steps) on 16 vCPUs, summing to 7.7 min.", "r²SCAN+rVV10 single point, 8 runs: from 17 s (8 atoms, 704 k-points) to 3.9 min (16 atoms, 440 k-points) on 16 vCPUs, summing to 12 min.", "r²SCAN+rVV10 single point with band energies, 3 runs (cell with vacuum): from 47 s (24 atoms, 56 k-points, bands at 16 k-points) to 14 min (48 atoms, 40 k-points, bands at 17 k-points) on 16 vCPUs, summing to 16 min.", "Together these used 11 vCPU-hours.", "These runs were for 4 cuts of its faces together."]}}